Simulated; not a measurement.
{"formula": "YAlCO", "space_group": "P6_3mc", "property": "effective masses", "method": {"name": "r²SCAN without spin–orbit coupling or phonons, as the bare bands' conductivity masses, averaged over each edge's carriers at 300 K", "program": "The DFT code and BoltzTraP2 26.3.1", "known_error": "In our tests against HSE06 with spin–orbit coupling, r²SCAN's mean masses were 8% off for the electrons of 12 semiconductors and 13% off for the holes of nine, which were mostly too light."}, "notes": ["A carrier's mass is the harmonic mean over directions.", "The distance to the next band is the least at one k-point, among the states within 0.1 eV of the edge.", "The remaining notes are on the crystal's structure and ground state.", "The gap in r²SCAN is typically 20 to 30% too narrow, by our tests."], "values": {"electron_mass_mₑ": 0.51, "electron_masses_by_direction_mₑ": {"in the ab plane": 0.38, "along c": 1.6}, "electron_density_of_states_mass_mₑ": 1.5, "effective_density_of_conduction_states_at_300_K_per_cm3": 4.6e+19, "conduction_bottom_at": "M", "distance_to_the_next_conduction_band_eV": 0.17, "hole_mass_mₑ": 0.97, "hole_masses_by_direction_mₑ": {"in the ab plane": 0.71, "along c": 3.4}, "hole_density_of_states_mass_mₑ": 1.9, "effective_density_of_valence_states_at_300_K_per_cm3": 6.4e+19, "valence_top_at": "Γ", "distance_to_the_next_valence_band_eV": 0.0}, "structure": {"cell": {"a": 3.44, "c": 10.445}, "sites": [["Y", "2b", "1/3", "2/3", 0], ["Al", "2a", 0, 0, 0.2208], ["C", "2b", "1/3", "2/3", 0.65], ["O", "2a", 0, 0, 0.3929]], "relaxed_in": "r²SCAN", "starting_structure": "a calculated one, made by putting other elements into a structure from the Materials Project or the Crystallography Open Database and relaxing it with the learned potential PET-OMat"}, "ground_state": {"method": "r²SCAN", "program": "dft", "energy_above_hull_meV_per_atom": 23, "magnetic_order": "none"}, "notes_on_the_results": {"notes": ["Two bands meet at the valence top."]}, "run_times": {"this_property": ["r²SCAN single point with band energies, 4 runs (8 atoms, 147 k-points): from 11 s (bands at 57 k-points) to 15 s (bands at 245 k-points) on 4 vCPUs (AMD EPYC), summing to 54 s.", "r²SCAN single point with band energies, 2 runs (8 atoms, 147 k-points, bands at 320 k-points): 7 to 12 s each on 16 vCPUs (AMD EPYC).", "BoltzTraP2, band interpolation and Boltzmann transport (8 atoms, 6 bands, 511 irreducible k-points): 30 s on 4 vCPUs (Intel Xeon).", "Together these used 11 vCPU-minutes."]}}